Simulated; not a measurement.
{"formula": "Na2CeMnSe4", "space_group": "P2/m", "property": "Bader charges", "method": {"name": "r²SCAN, with Bader's analysis of the density", "program": "our DFT code", "known_error": "In our tests on over 100 crystals, our DFT code's and VASP's mean charges of an element differed by 0.01 e in the median, and by about 0.3 e at most, in perchlorates, where our DFT code's match a calculation with all the electrons."}, "notes": ["A Bader charge is not an oxidation state: in a salt it's usually smaller, and in an alloy it also counts how the atoms share the space.", "Our own script averages the atoms' charges, and gives any maximum of the density on a bond between two like atoms of a non-metal or metalloid to those atoms.", "The remaining notes are on the crystal's structure and ground state.", "r²SCAN leaves the 4f electron of trivalent Ce at the Fermi level, which can make an insulator a metal. A partly filled 4f shell has several states in r²SCAN, and a calculation can end in one that is up to 0.1 eV per atom above the lowest.", "r²SCAN can choose the wrong magnetic order, or give one to a crystal that really has none."], "caution": "The crystal's structure or ground state is in some doubt; see the notes after the results.", "structure": {"cell": {"a": 6.906, "b": 4.125, "c": 7.296, "beta": 108.8}, "sites": [["Na", "1a", 0, 0, 0], ["Na", "1e", 0.5, 0.5, 0], ["Ce", "1f", 0, 0.5, 0.5], ["Mn", "1g", 0.5, 0, 0.5], ["Se", "2m", 0.2517, 0, 0.7309], ["Se", "2n", 0.2687, 0.5, 0.2803]], "relaxed_in": "r²SCAN", "starting_structure": "a calculated one from the Alexandria database"}, "values": {"mean_charges_e": {"Na": 0.86, "Ce": 1.86, "Mn": 1.21, "Se": -1.19}, "mean_basin_volumes_Å3": {"Na": 9.7, "Ce": 19.2, "Mn": 13.2, "Se": 36.2}}, "ground_state": {"method": "r²SCAN", "program": "our DFT code", "energy_above_hull_meV_per_atom": 26, "magnetic_order": "antiferromagnetic"}, "notes_on_the_results": {"notes": ["The remaining notes are on the crystal's structure and ground state.", "Without a U, the gap in r²SCAN of a compound with moments on an open d shell can be several times too narrow.", "Its Ce comes out tetravalent, with no moment, which is doubtful in a compound without N, O, F or Cl: in our tests Ce was trivalent in all 30 such compounds that had a gap and a measured structure, though most of their formulas ask for that. So the real crystal, if it exists, may have moments on Ce, and then a narrower gap or none, whatever the method's usual error."]}, "run_times": {"this_property": ["Our DFT code, r²SCAN single point with Bader charges (16 atoms, 120 k-points, spin-polarised): 37 s on 16 vCPUs (Intel Xeon)."]}}